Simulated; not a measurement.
{"formula": "CaMn5Cl12", "space_group": "C2/m", "property": "band gap", "method": {"name": "HSE06, without phonons or spin–orbit coupling", "program": "dft"}, "notes": ["Whether the gap is direct is left open, since the calculated cell is nearly 3 copies of a smaller one, whose bands it folds together.", "Excitations within a partly filled d shell can absorb light far below this gap.", "The remaining notes are on the crystal's structure and ground state.", "r²SCAN+U+rVV10 can choose the wrong magnetic order, or give one to a crystal that really has none."], "caution": "The crystal's structure or ground state is in some doubt; see the notes after the results.", "values": {"band_gap_eV": 4.77, "gap_type": null, "least_direct_gap_eV": null, "sizes_of_the_largest_moments_within_atomic_spheres_μB": {"Mn": 4.52}}, "structure": {"cell": {"a": 6.492, "b": 11.245, "c": 11.813, "beta": 100.55}, "sites": [["Ca", "2a", 0, 0, 0], ["Mn", "2d", 0, 0.5, 0.5], ["Mn", "4g", 0, 0.3334, 0], ["Mn", "4h", 0, 0.1666, 0.5], ["Cl", "4i", 0.1268, 0, 0.3816], ["Cl", "4i", 0.3124, 0, 0.8769], ["Cl", "8j", 0.1279, 0.3336, 0.3829], ["Cl", "8j", 0.2177, 0.1767, 0.1232]], "relaxed_in": "r²SCAN+U+rVV10 (U = 1.7 eV on Mn)", "starting_structure": "a calculated one from the Alexandria database"}, "ground_state": {"method": "r²SCAN+U+rVV10", "program": "dft", "energy_above_hull_meV_per_atom": 12, "band_gap_eV": 4.01, "magnetic_order": "ferrimagnetic", "kind_of_order_is_decided_in_this_method": false}, "notes_on_the_results": {"notes": ["The remaining notes are on the crystal's structure and ground state.", "The magnetic order is undecided, since the lowest states are too close to rank with confidence."], "on_the_method": {"known_error": "We have no test on such salts of divalent manganese, and in our tests on ten ionic halides without moments, to which it gave 4 to 6 eV, HSE06 was 1.1 to 2.6 eV narrower than the measured band gap."}}, "run_times": {"this_property": ["HSE06 single point with band energies (18 atoms, 12 k-points, bands at 9 k-points, spin-polarised): 86 s on 16 vCPUs (Intel Xeon)."]}}